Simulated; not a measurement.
{"formula": "Tl3CePu2Te6", "space_group": "C2/m", "property": "a calculation that gave no result", "of": {"calculation": "a fit to the energies of spin orders", "settings": {"transition": "Curie"}}, "method": {"name": "a fit to the energies of spin orders, for the crystal as relaxed in r²SCAN+rVV10", "program": "The DFT code for the ground state"}, "notes": ["The remaining notes are on the crystal's structure and ground state.", "r²SCAN leaves the 4f electron of trivalent Ce at the Fermi level, which can make an insulator a metal. A partly filled 4f shell has several states in r²SCAN, and a calculation can end in one that is up to 0.1 eV per atom above the lowest.", "A partly filled 5f shell has several states in r²SCAN, and a calculation can end in one that is up to 0.1 eV per atom above the lowest, with another gap and another ranking of the magnetic orders.", "The ground state leaves out spin–orbit coupling, which may narrow or close its gap.", "Beside the open 4f shell of trivalent Ce, Eu or Yb, the gap in r²SCAN+rVV10 usually opens at the 4f levels, and was 4 to 8 times too narrow in our tests on five oxides.", "r²SCAN+rVV10 can choose the wrong magnetic order, or give one to a crystal that really has none."], "caution": "The crystal's structure or ground state is in some doubt; see the notes after the results.", "structure": {"cell": {"a": 7.843, "b": 13.723, "c": 8.44, "beta": 108.38}, "sites": [["Tl", "2a", 0, 0, 0], ["Tl", "4g", 0, 0.3342, 0], ["Ce", "2d", 0, 0.5, 0.5], ["Pu", "4h", 0, 0.167, 0.5], ["Te", "4i", 0.2349, 0, 0.719], ["Te", "8j", 0.2423, 0.3316, 0.721]], "relaxed_in": "r²SCAN+rVV10", "starting_structure": "a calculated one from the Alexandria database"}, "ground_state": {"method": "r²SCAN+rVV10", "program": "dft", "energy_above_hull_meV_per_atom": 0, "magnetic_order": "ferrimagnetic", "kind_of_order_is_decided_in_this_method": false}, "notes_on_the_results": {"notes": ["The calculation in r²SCAN+rVV10 gave no ordering temperature. The couplings were to be fitted to the energies of collinear orders. 15 runs were made, in cells of up to 24 atoms, of which 5 are left out, for moments that changed their sizes or directions. The k-meshes have 24 to 45 points. That leaves too few to fix the couplings, so there are no values. Spins that turn over or change size with their order don't follow a Heisenberg model.", "The remaining notes are on the crystal's structure and ground state.", "The ground state's moments on plutonium are the spins alone, without the orbital moments that spin–orbit coupling brings. The real moments on plutonium, and their order, may be quite different, or they may vanish.", "The magnetic order is undecided, since most of the net moment is that of Ce spins, alone or in chains or layers, on which the other spins' couplings largely cancel, and no order was obtained that differs only in that these alternate."]}, "run_times": {"this_calculation": ["r²SCAN+rVV10 single point, 15 runs (spin-polarised): from 72 s (12 atoms, 45 k-points) to 54 min (24 atoms, 30 k-points) on 16 vCPUs (Intel Xeon), summing to 5.0 h.", "r²SCAN+rVV10 single point, with its SCF unconverged (24 atoms, 30 k-points, spin-polarised): 4.0 min on 16 vCPUs (AMD EPYC).", "Together these used 81 vCPU-hours."]}}